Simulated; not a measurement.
{"formula": "BaZrS3", "space_group": "P6_3/mmc", "property": "refractive index and optical absorption", "method": {"name": "r²SCAN+rVV10 by independent particles, moved to HSE06's gap, without excitons, local fields, phonons or spin–orbit coupling", "program": "dft", "known_error": "In our tests on 54 crystals with direct gaps over 1.2 eV, it missed the refractive index measured below the gap by 3% on average, while Abbe numbers were about a quarter too high, and absorption near the edge was often only half the measured."}, "caution": "Some of these results are doubtful; see the notes after them.", "structure": {"cell": {"a": 6.858, "c": 6.214}, "sites": [["Ba", "2c", "1/3", "2/3", 0.25], ["Zr", "2a", 0, 0, 0], ["S", "6h", 0.8295, 0.659, 0.25]], "relaxed_in": "r²SCAN+rVV10", "starting_structure": "a guess, made by putting other elements into another crystal's structure, and relaxing or resizing it with learned potentials"}, "values": {"refractive_index_at_long_wavelengths": 2.96, "electronic_permittivity": 8.76, "refractive_index_at_589_nm": 2.3, "refractive_index_at_589_nm_by_polarisation": {"across c": 2.53, "along c": 1.83}, "birefringence_at_long_wavelengths": 0.057, "birefringence_at_589_nm": 0.706, "abbe_number": null, "onset_of_direct_absorption_at_1_per_μm_eV": 0.68, "onset_above_band_gap_eV": 0.06, "onset_of_direct_absorption_at_10_per_μm_eV": 1.7, "direct_absorption_at_589_nm_per_μm": 15, "efficiency_of_an_ideal_solar_cell_0.5_μm_thick_by_direct_absorption_percent": 18.9}, "ground_state": {"method": "r²SCAN+rVV10", "program": "dft", "energy_above_hull_meV_per_atom": 81, "magnetic_order": "none"}, "notes_on_the_results": {"notes": ["Every transition is moved up by 0.43 eV, which makes the least direct gap 0.61 eV, as in HSE06. That is also its band gap.", "The transition across r²SCAN+rVV10's least direct gap, at Γ, is forbidden or nearly so: its Kane energy 2|p|²/m is under 0.01 eV. The first transition at that point whose mean Kane energy is 1 eV or more lies 0.05 eV higher.", "Some polarisation reaches 1 per μm at 0.67 eV, and at 1.46 eV all of them do, a spread of 0.80 eV. By axis, it is first reached at 0.67 eV across c and 1.46 eV along c.", "Up to 8 eV, the mean ε₂, smoothed by 0.1 eV, has 5 peaks, of which the lowest in energy and the most prominent are 6.7 at 1.8 eV, 6.9 at 3.5 eV, 9.3 at 5.6 eV and 8.2 at 6.8 eV.", "Light of 589 nm lies above the direct gap, so the index there is the real part of a complex one, which we haven't tested and which can change fast with the wavelength. The mean index doesn't rise from 656 nm to 486, where it is 2.80 and 2.70, so it has no Abbe number.", "The mean indices, the absorption, its onsets and the efficiency are from n and k averaged over the three principal polarisations, whose permittivities are the eigenvalues of the complex tensor. The electronic permittivity is the mean of those eigenvalues in the static limit, and so needn't be the mean index squared. At 589 nm the three polarisations have indices of 1.83, 2.53 and 2.53, and coefficients 4πk/λ of 31, 6.4 and 6.4 per μm. Where the polarisations differ much, a real film or powder can be far from their mean, depending on its grains' size and orientation.", "Sunlight (AM1.5G) offers 61.8 mA/cm² above the band gap of 0.61 eV, of which a film 500 nm thick on a mirror, with no reflection at its front, absorbs 59.9. With only the radiative loss of a perfect absorber with that gap, a film's efficiency would be 18.9%. That is as uncertain as the absorption near the edge.", "The shift exceeds the gap that it corrects, so the strength of the absorption near the edge is uncertain.", "The onsets share the error of HSE06's gap. In our tests on 27 semiconductors to which it gave under 1 eV, HSE06 missed the measured gap by 0.2 eV on average.", "The remaining notes are on the crystal's structure and ground state.", "The crystal lies 81 meV per atom above another structure of this formula, one from the Materials Project in space group Pnma.", "In r²SCAN+rVV10, a gap as narrow as this crystal's is often half the real one, or less."]}, "run_times": {"this_property": ["HSE06 single point with band energies, 2 runs (10 atoms, 80 k-points): 24 s (bands at 4 k-points) and 39 s (bands at 3 k-points) on 16 vCPUs (Intel Xeon).", "r²SCAN+rVV10 single point with independent-particle optics (10 atoms, 150 k-points, 107 bands, k·p interpolation between the k-points): 64 s on 4 vCPUs (Intel Xeon).", "r²SCAN+rVV10 single point with independent-particle optics (10 atoms, 150 k-points, 1 k-point for the optics, 34 empty bands): 30 s on 4 vCPUs (Intel Xeon).", "Together these used 23 vCPU-minutes."]}}